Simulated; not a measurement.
{"material": "amorphous Al₂Mg₂O₅ on InSb", "family": "amorphous insulators on silicon, germanium and other cubic channels", "design": {"channel": "InSb", "host": "Mg", "guest": "Al", "share": 0.5, "nitrogen": 0}, "what": "one periodic stack of amorphous Al₂Mg₂O₅ and InSb(001), with two interfaces", "formula": "Al50In48Mg50O137Sb40", "method": "A stack is periodic, with two abrupt interfaces on InSb(001), and has no native oxide, interlayer, hydrogen or fixed charge. Both of the channel's faces end in In. The insulator has just enough extra anions to take the electrons of the faces' cut bonds. The insulator was melted and quenched between the faces by the learned potential PET-MAD, with every mass set to 25 u, under restraints that keep the channel whole, its back bonds free of anions, the anions apart and the film unpolarised. Then r²SCAN relaxed it for up to about eight steps at one k-point, with the channel's inner planes held, and lined up the two sides by the potentials at their atoms. The insulator's edges are medians over 6 cells of the glass alone, which PET-MAD quenched and r²SCAN relaxed. They are from PBE0 with 1/ε∞ of exact exchange, in one snapshot of PET-MAD's zero-point and 300 K vibrations. The channel's edges are HSE06's at r²SCAN's lattice, with the valence edge raised as spin–orbit coupling raises r²SCAN's. The code is our DFT code, but for the channel's lattice and spin–orbit shift and the glass's ε∞, which are VASP's.", "check_against_measurements": {"summary": "This method failed its check, against internal photoemission from one group on 12 channels and photoemission from seven groups on silicon. Between channels, a change in the insulator's conduction edge over the channel's valence edge was 0.68 eV off (root mean square), where 0.5 was allowed and predicting no change gives 0.70. A change of insulator was 0.69 eV off for electrons, against 0.64, and 0.87 for holes, against 0.92. Without silica, both were about twice as far off as predicting no change. Against internal photoemission, the conduction edges of insulators other than silica lay 0.5 eV too low on silicon, on average, and 0.5 eV too high on germanium. Barriers for holes were 0.7 eV too high on average, and Al₂O₃'s and HfO₂'s on silicon 0.9 to 2.3 eV too high. Nine of the alloy channels weren't compared, SiGe among them. The channel's gap, which the barrier for electrons subtracts, is unchecked, as are the density, the permittivity and the bonds.", "properties": {}}, "caveats": ["The potential feels no long-range field, and it sets where the ions near the interface end up, and so the interface's dipole. Melting eight pairs again in r²SCAN moved their mean barriers by up to 0.7 eV, and the standard errors leave that out.", "A stack has a gap if r²SCAN gives it over 0.3 eV at its one k-point. The others are averaged in, and the mean is unsound if they are the majority.", "By our own rule, a cell is partly crystallised if its cations' strongest Bragg peak is over half a perfect crystal's. Glassy ones have 0.15 to 0.4 of it, and some lie between.", "The hybrid's gaps of these glasses can miss those of real films by about 2 eV either way. Silica's is 9.9 eV against a measured 8.9 (Afanas'ev and Stesmans, 2000)."], "caution": "Some of these results are doubtful; see the notes after them.", "against_photoemission": "This very pair wasn't compared. In the check's Al₂O₃ on InSb, the insulator's conduction edge over the channel's valence edge is 0.12 eV above one group's measured value, and the barrier for holes is 0.94 eV above what follows from that group's gap of the insulator. This design may miss by another amount.", "this_stack": {"electron_barrier_ev": 2.973, "hole_barrier_ev": 3.601, "r2scan_gap_at_one_k_point_ev": 0.79}, "mean_of_all_stacks": {"electron_barrier_ev": 3.139, "hole_barrier_ev": 3.437, "percent_with_a_gap": 90.0}, "partly_crystallised": false, "strongest_bragg_peak_of_the_cations": 0.208, "mean_atom_of_the_channel_faces": {"bonds_to_insulator_anions": 2.25, "bonds_to_insulator_cations": 0.938, "bonds_along_the_face": 0.0, "share_with_under_four_bonds": 0.0}, "largest_force_left_ev_angstrom": 0.077, "quench_ps": 14.4, "structure_from_learned_potential": {"lattice_angstrom": [[13.113, 0.0, 0.0], [0.0, 13.113, 0.0], [0.0, 0.0, 35.139]], "sites_fractional": [["In", 0.0248, 0.031, 0.4499], ["In", 0.2351, 0.2135, 0.4675], ["In", 0.9892, 0.4881, 0.4563], ["In", 0.2841, 0.7707, 0.4775], ["In", 0.4959, 0.0074, 0.475], ["In", 0.7744, 0.3236, 0.4665], ["In", 0.4984, 0.5562, 0.472], ["In", 0.7362, 0.7349, 0.4548], ["Sb", 0.1278, 0.3627, 0.4172], ["Sb", 0.3846, 0.1284, 0.4209], ["Sb", 0.1395, 0.8707, 0.4208], ["Sb", 0.3656, 0.6393, 0.4188], ["Sb", 0.6123, 0.4019, 0.4233], ["Sb", 0.8567, 0.1433, 0.4228], ["Sb", 0.6152, 0.885, 0.4219], ["Sb", 0.8765, 0.625, 0.4125], ["In", 0.9948, 0.2478, 0.3731], ["In", 0.2544, 0.0007, 0.3731], ["In", 0.0069, 0.7571, 0.3722], ["In", 0.2431, 0.4961, 0.3731], ["In", 0.5104, 0.2599, 0.3742], ["In", 0.7496, 0.0053, 0.3745], ["In", 0.5003, 0.7537, 0.3725], ["In", 0.7462, 0.4967, 0.3715], ["Sb", 0.125, 0.125, 0.3265], ["Sb", 0.375, 0.375, 0.3265], ["Sb", 0.125, 0.625, 0.3265], ["Sb", 0.375, 0.875, 0.3265], ["Sb", 0.625, 0.125, 0.3265], ["Sb", 0.875, 0.375, 0.3265], ["Sb", 0.625, 0.625, 0.3265], ["Sb", 0.875, 0.875, 0.3265], ["In", 0.0, 0.0, 0.2799], ["In", 0.25, 0.25, 0.2799], ["In", 0.0, 0.5, 0.2799], ["In", 0.25, 0.75, 0.2799], ["In", 0.5, 0.0, 0.2799], ["In", 0.75, 0.25, 0.2799], ["In", 0.5, 0.5, 0.2799], ["In", 0.75, 0.75, 0.2799], ["Sb", 0.125, 0.375, 0.2332], ["Sb", 0.375, 0.125, 0.2332], ["Sb", 0.125, 0.875, 0.2332], ["Sb", 0.375, 0.625, 0.2332], ["Sb", 0.625, 0.375, 0.2332], ["Sb", 0.875, 0.125, 0.2332], ["Sb", 0.625, 0.875, 0.2332], ["Sb", 0.875, 0.625, 0.2332], ["In", 0.0, 0.25, 0.1866], ["In", 0.25, 0.0, 0.1866], ["In", 0.0, 0.75, 0.1866], ["In", 0.25, 0.5, 0.1866], ["In", 0.5, 0.25, 0.1866], ["In", 0.75, 0.0, 0.1866], ["In", 0.5, 0.75, 0.1866], ["In", 0.75, 0.5, 0.1866], ["Sb", 0.125, 0.125, 0.1399], ["Sb", 0.375, 0.375, 0.1399], ["Sb", 0.125, 0.625, 0.1399], ["Sb", 0.375, 0.875, 0.1399], ["Sb", 0.625, 0.125, 0.1399], ["Sb", 0.875, 0.375, 0.1399], ["Sb", 0.625, 0.625, 0.1399], ["Sb", 0.875, 0.875, 0.1399], ["In", 0.9967, 0.0029, 0.0919], ["In", 0.2592, 0.2396, 0.09], ["In", 0.0226, 0.4838, 0.0914], ["In", 0.249, 0.7478, 0.0926], ["In", 0.5, 0.0007, 0.0926], ["In", 0.7563, 0.2407, 0.0919], ["In", 0.506, 0.4928, 0.0937], ["In", 0.7533, 0.7469, 0.0938], ["Sb", 0.157, 0.3719, 0.0376], ["Sb", 0.3857, 0.1177, 0.0418], ["Sb", 0.1085, 0.8656, 0.0464], ["Sb", 0.3836, 0.6208, 0.049], ["Sb", 0.6204, 0.3544, 0.0456], ["Sb", 0.8779, 0.1232, 0.038], ["Sb", 0.639, 0.8846, 0.0466], ["Sb", 0.8907, 0.6227, 0.0524], ["In", 0.0067, 0.2627, 0.9935], ["In", 0.2392, 0.985, 0.0013], ["In", 0.9604, 0.7638, 0.9953], ["In", 0.3286, 0.4833, 0.9878], ["In", 0.5383, 0.2215, 0.9858], ["In", 0.7346, 0.0118, 0.9896], ["In", 0.5162, 0.7483, 0.0064], ["In", 0.7877, 0.4644, 0.0174], ["Al", 0.2218, 0.638, 0.8065], ["Al", 0.8171, 0.3358, 0.6021], ["O", 0.8917, 0.4785, 0.7168], ["O", 0.3092, 0.2133, 0.75], ["O", 0.5069, 0.1975, 0.8129], ["Mg", 0.7014, 0.0322, 0.9015], ["O", 0.5977, 0.6089, 0.5737], ["O", 0.1164, 0.7203, 0.8141], ["Al", 0.9137, 0.8154, 0.6784], ["O", 0.9703, 0.5395, 0.5716], ["Mg", 0.7338, 0.6443, 0.9385], ["Mg", 0.6694, 0.6879, 0.7749], ["O", 0.4016, 0.769, 0.9623], ["O", 0.3896, 0.575, 0.5876], ["O", 0.7045, 0.8124, 0.8029], ["O", 0.2625, 0.9041, 0.6476], ["Al", 0.0637, 0.0965, 0.7261], ["O", 0.3128, 0.4139, 0.9276], ["O", 0.4255, 0.4699, 0.727], ["O", 0.1031, 0.1563, 0.5729], ["O", 0.1361, 0.417, 0.626], ["Al", 0.0664, 0.0712, 0.939], ["O", 0.3054, 0.3585, 0.5793], ["O", 0.0672, 0.7336, 0.9534], ["O", 0.3885, 0.3125, 0.8625], ["O", 0.4214, 0.1021, 0.6872], ["O", 0.0192, 0.4641, 0.8266], ["O", 0.6421, 0.4698, 0.7384], ["O", 0.6267, 0.0173, 0.8151], ["O", 0.1881, 0.5751, 0.5618], ["O", 0.8492, 0.2134, 0.5816], ["Mg", 0.3862, 0.3444, 0.5305], ["Mg", 0.3402, 0.8378, 0.7904], ["Mg", 0.1011, 0.0146, 0.8024], ["Mg", 0.8369, 0.3976, 0.6736], ["O", 0.1637, 0.1025, 0.972], ["O", 0.9648, 0.8038, 0.766], ["Mg", 0.2696, 0.0603, 0.7664], ["O", 0.485, 0.0832, 0.6144], ["Al", 0.0269, 0.9422, 0.6282], ["O", 0.1658, 0.7513, 0.7148], ["Mg", 0.6476, 0.8316, 0.9255], ["O", 0.2758, 0.6244, 0.759], ["Mg", 0.5798, 0.8708, 0.6314], ["O", 0.2685, 0.1824, 0.62], ["Mg", 0.2392, 0.3318, 0.8841], ["Al", 0.1834, 0.4268, 0.6741], ["O", 0.4335, 0.2148, 0.5569], ["Al", 0.0261, 0.5003, 0.8743], ["Mg", 0.1632, 0.4295, 0.5205], ["Al", 0.3007, 0.6516, 0.5597], ["Al", 0.2362, 0.5238, 0.9164], ["O", 0.9063, 0.689, 0.8269], ["O", 0.5858, 0.6739, 0.7291], ["O", 0.2848, 0.7481, 0.5935], ["O", 0.4078, 0.0461, 0.8728], ["O", 0.2305, 0.0777, 0.8265], ["O", 0.8605, 0.7064, 0.9541], ["O", 0.9573, 0.1559, 0.7068], ["Al", 0.649, 0.6841, 0.5366], ["Mg", 0.8882, 0.9285, 0.9065], ["Al", 0.8649, 0.0873, 0.846], ["O", 0.3548, 0.6764, 0.516], ["Al", 0.6234, 0.566, 0.7044], ["O", 0.0761, 0.3673, 0.5579], ["Al", 0.5286, 0.4036, 0.7492], ["Mg", 0.348, 0.168, 0.8512], ["O", 0.6172, 0.2113, 0.6669], ["Al", 0.7549, 0.1701, 0.5486], ["Al", 0.8188, 0.9012, 0.6069], ["O", 0.9871, 0.966, 0.9476], ["Al", 0.02, 0.7299, 0.8506], ["O", 0.3179, 0.7163, 0.8251], ["O", 0.6356, 0.5369, 0.8963], ["Mg", 0.0968, 0.1089, 0.5214], ["O", 0.0062, 0.1985, 0.933], ["Al", 0.2232, 0.8619, 0.6032], ["Mg", 0.3482, 0.4947, 0.7755], ["O", 0.7619, 0.4055, 0.5642], ["O", 0.2931, 0.6446, 0.904], ["O", 0.0813, 0.5428, 0.4996], ["O", 0.8505, 0.8024, 0.6361], ["Al", 0.6668, 0.2316, 0.7116], ["Mg", 0.6605, 0.2747, 0.9018], ["O", 0.7474, 0.5009, 0.959], ["Mg", 0.8669, 0.9567, 0.5122], ["Mg", 0.4529, 0.1815, 0.7594], ["O", 0.558, 0.2754, 0.7375], ["Al", 0.4924, 0.8841, 0.5483], ["O", 0.5431, 0.5146, 0.665], ["O", 0.7381, 0.5865, 0.6772], ["Mg", 0.6391, 0.6166, 0.6306], ["Al", 0.3477, 0.8746, 0.9398], ["O", 0.2669, 0.3402, 0.4997], ["O", 0.0261, 0.6126, 0.7563], ["O", 0.0828, 0.1678, 0.4711], ["O", 0.7296, 0.3671, 0.6374], ["Mg", 0.4345, 0.3305, 0.9177], ["O", 0.4733, 0.4687, 0.5205], ["Mg", 0.024, 0.2333, 0.8071], ["Mg", 0.4664, 0.653, 0.9354], ["O", 0.0931, 0.0566, 0.6344], ["O", 0.564, 0.9341, 0.9003], ["O", 0.8039, 0.3131, 0.916], ["O", 0.7049, 0.7316, 0.8898], ["Mg", 0.6005, 0.4738, 0.946], ["O", 0.7403, 0.1296, 0.7288], ["Al", 0.4934, 0.3252, 0.8323], ["O", 0.0106, 0.9856, 0.5114], ["Mg", 0.264, 0.9946, 0.8743], ["O", 0.2194, 0.861, 0.9519], ["O", 0.2435, 0.0822, 0.5088], ["O", 0.1468, 0.2893, 0.8373], ["O", 0.1358, 0.3838, 0.7677], ["Mg", 0.2136, 0.7088, 0.9564], ["O", 0.5531, 0.3994, 0.5831], ["Mg", 0.3929, 0.9691, 0.6312], ["O", 0.2653, 0.9844, 0.5793], ["O", 0.995, 0.8362, 0.8792], ["O", 0.6126, 0.1409, 0.8835], ["O", 0.0318, 0.8788, 0.6716], ["O", 0.2101, 0.9161, 0.7803], ["O", 0.1307, 0.0182, 0.8981], ["O", 0.9211, 0.2647, 0.854], ["O", 0.6076, 0.3439, 0.8558], ["O", 0.4764, 0.9069, 0.6715], ["O", 0.2064, 0.5626, 0.9631], ["Al", 0.3586, 0.7227, 0.8713], ["Mg", 0.1123, 0.8103, 0.7686], ["O", 0.7832, 0.6546, 0.5385], ["Al", 0.925, 0.6807, 0.778], ["Mg", 0.0667, 0.8608, 0.5376], ["O", 0.2472, 0.1878, 0.8951], ["Al", 0.8477, 0.4232, 0.9398], ["O", 0.7569, 0.9312, 0.938], ["O", 0.457, 0.8657, 0.5949], ["Mg", 0.6789, 0.4704, 0.8442], ["O", 0.605, 0.8141, 0.5382], ["Al", 0.3, 0.711, 0.7217], ["O", 0.0493, 0.6305, 0.8811], ["O", 0.1884, 0.0592, 0.7091], ["O", 0.9972, 0.0912, 0.8315], ["Al", 0.8562, 0.2018, 0.7332], ["Mg", 0.0302, 0.4686, 0.744], ["Al", 0.1903, 0.2749, 0.7473], ["O", 0.7802, 0.3095, 0.7149], ["O", 0.4247, 0.1994, 0.9439], ["Al", 0.6483, 0.3352, 0.5566], ["Al", 0.4671, 0.9859, 0.7122], ["O", 0.5565, 0.7296, 0.6458], ["O", 0.1121, 0.5234, 0.6972], ["O", 0.2049, 0.8585, 0.5185], ["O", 0.3519, 0.8562, 0.888], ["O", 0.8443, 0.8936, 0.7101], ["Mg", 0.582, 0.3606, 0.6399], ["Al", 0.0729, 0.6482, 0.7108], ["O", 0.6392, 0.2018, 0.5749], ["O", 0.0005, 0.7258, 0.5348], ["Mg", 0.7288, 0.9832, 0.7287], ["Al", 0.06, 0.6056, 0.5432], ["Al", 0.6086, 0.6485, 0.8712], ["Al", 0.8684, 0.7552, 0.5318], ["O", 0.6237, 0.6472, 0.4887], ["Al", 0.6217, 0.142, 0.8335], ["O", 0.7581, 0.1716, 0.8268], ["Mg", 0.4139, 0.726, 0.6252], ["O", 0.7042, 0.2665, 0.5156], ["O", 0.5478, 0.0144, 0.5398], ["O", 0.4176, 0.0298, 0.7573], ["Al", 0.4661, 0.9264, 0.8663], ["O", 0.1101, 0.1742, 0.7642], ["Mg", 0.5289, 0.9516, 0.7834], ["O", 0.6909, 0.9372, 0.6062], ["Al", 0.5007, 0.5167, 0.5669], ["O", 0.3756, 0.6622, 0.6824], ["Al", 0.1887, 0.085, 0.6022], ["O", 0.3803, 0.8109, 0.7362], ["Mg", 0.2914, 0.1378, 0.9435], ["Al", 0.2793, 0.9676, 0.528], ["Mg", 0.968, 0.1328, 0.6029], ["Mg", 0.7808, 0.4253, 0.754], ["O", 0.7668, 0.0524, 0.5283], ["Mg", 0.6883, 0.94, 0.551], ["O", 0.8988, 0.3807, 0.9836], ["O", 0.1921, 0.3054, 0.6972], ["O", 0.5866, 0.9473, 0.7317], ["Al", 0.5006, 0.1642, 0.6544], ["O", 0.456, 0.8781, 0.821], ["Mg", 0.5007, 0.7699, 0.7007], ["O", 0.3987, 0.9109, 0.5116], ["O", 0.3051, 0.4732, 0.6594], ["O", 0.6218, 0.0981, 0.9616], ["Al", 0.4099, 0.5279, 0.6823], ["O", 0.8032, 0.9633, 0.855], ["O", 0.8352, 0.8655, 0.5579], ["O", 0.6037, 0.7109, 0.9572], ["Mg", 0.1308, 0.1472, 0.8641], ["O", 0.8655, 0.4385, 0.4893], ["O", 0.2407, 0.5064, 0.8165], ["O", 0.3664, 0.0019, 0.9505], ["Mg", 0.9735, 0.6413, 0.9279], ["Mg", 0.7724, 0.729, 0.8413], ["O", 0.9486, 0.6856, 0.6914], ["O", 0.661, 0.617, 0.8261], ["Al", 0.0237, 0.434, 0.5965], ["Al", 0.1404, 0.4148, 0.818], ["Mg", 0.1712, 0.9128, 0.6912], ["Al", 0.735, 0.9372, 0.8129], ["O", 0.7698, 0.403, 0.8081], ["O", 0.4692, 0.5262, 0.963], ["O", 0.4482, 0.2818, 0.6393], ["Mg", 0.8432, 0.5098, 0.5395], ["Mg", 0.1687, 0.2906, 0.5887], ["O", 0.8098, 0.6438, 0.754], ["Mg", 0.2683, 0.4854, 0.6052], ["Al", 0.9127, 0.919, 0.7526], ["Al", 0.8997, 0.2264, 0.9023], ["O", 0.0268, 0.9875, 0.7523], ["O", 0.4708, 0.4108, 0.7945], ["O", 0.816, 0.9812, 0.777], ["O", 0.4862, 0.6916, 0.881], ["O", 0.5741, 0.332, 0.9408], ["O", 0.8478, 0.1045, 0.8964], ["O", 0.898, 0.259, 0.7764], ["O", 0.8385, 0.8194, 0.4883], ["Al", 0.8462, 0.6048, 0.7076], ["Mg", 0.085, 0.8687, 0.9238], ["O", 0.9325, 0.4932, 0.9114], ["Al", 0.528, 0.125, 0.5698], ["O", 0.0929, 0.8724, 0.5925], ["O", 0.1496, 0.4548, 0.8876], ["Al", 0.372, 0.2559, 0.6003], ["Al", 0.8266, 0.288, 0.8185], ["Mg", 0.4967, 0.0742, 0.9215], ["O", 0.9275, 0.3796, 0.6251], ["Mg", 0.2791, 0.1721, 0.6881], ["O", 0.913, 0.9963, 0.6111]]}, "structure_after_r2scan": {"lattice_angstrom": [[13.113, 0.0, 0.0], [0.0, 13.113, 0.0], [0.0, 0.0, 35.139]], "sites_fractional": [["In", 0.0209, 0.0223, 0.4526], ["In", 0.2311, 0.2009, 0.4693], ["In", 0.9815, 0.4844, 0.4586], ["In", 0.279, 0.7596, 0.4807], ["In", 0.4909, 0.9938, 0.4769], ["In", 0.773, 0.3117, 0.4688], ["In", 0.5003, 0.5395, 0.4721], ["In", 0.7296, 0.7275, 0.4577], ["Sb", 0.1249, 0.3605, 0.4198], ["Sb", 0.3846, 0.1218, 0.4233], ["Sb", 0.1392, 0.867, 0.4223], ["Sb", 0.364, 0.6323, 0.4215], ["Sb", 0.616, 0.3943, 0.4236], ["Sb", 0.858, 0.1384, 0.4235], ["Sb", 0.6131, 0.8793, 0.423], ["Sb", 0.874, 0.6244, 0.4143], ["In", 0.9946, 0.2468, 0.3734], ["In", 0.2528, 0.9981, 0.3738], ["In", 0.0059, 0.7557, 0.3728], ["In", 0.2406, 0.4939, 0.3743], ["In", 0.5066, 0.2556, 0.375], ["In", 0.7468, 0.0022, 0.375], ["In", 0.4951, 0.7485, 0.3736], ["In", 0.7462, 0.4965, 0.3716], ["Sb", 0.125, 0.125, 0.3265], ["Sb", 0.375, 0.375, 0.3265], ["Sb", 0.125, 0.625, 0.3265], ["Sb", 0.375, 0.875, 0.3265], ["Sb", 0.625, 0.125, 0.3265], ["Sb", 0.875, 0.375, 0.3265], ["Sb", 0.625, 0.625, 0.3265], ["Sb", 0.875, 0.875, 0.3265], ["In", 0.0, 0.0, 0.2799], ["In", 0.25, 0.25, 0.2799], ["In", 0.0, 0.5, 0.2799], ["In", 0.25, 0.75, 0.2799], ["In", 0.5, 0.0, 0.2799], ["In", 0.75, 0.25, 0.2799], ["In", 0.5, 0.5, 0.2799], ["In", 0.75, 0.75, 0.2799], ["Sb", 0.125, 0.375, 0.2332], ["Sb", 0.375, 0.125, 0.2332], ["Sb", 0.125, 0.875, 0.2332], ["Sb", 0.375, 0.625, 0.2332], ["Sb", 0.625, 0.375, 0.2332], ["Sb", 0.875, 0.125, 0.2332], ["Sb", 0.625, 0.875, 0.2332], ["Sb", 0.875, 0.625, 0.2332], ["In", 0.0, 0.25, 0.1866], ["In", 0.25, 0.0, 0.1866], ["In", 0.0, 0.75, 0.1866], ["In", 0.25, 0.5, 0.1866], ["In", 0.5, 0.25, 0.1866], ["In", 0.75, 0.0, 0.1866], ["In", 0.5, 0.75, 0.1866], ["In", 0.75, 0.5, 0.1866], ["Sb", 0.125, 0.125, 0.1399], ["Sb", 0.375, 0.375, 0.1399], ["Sb", 0.125, 0.625, 0.1399], ["Sb", 0.375, 0.875, 0.1399], ["Sb", 0.625, 0.125, 0.1399], ["Sb", 0.875, 0.375, 0.1399], ["Sb", 0.625, 0.625, 0.1399], ["Sb", 0.875, 0.875, 0.1399], ["In", 0.9967, 0.0033, 0.0926], ["In", 0.2572, 0.2406, 0.0895], ["In", 0.0195, 0.4905, 0.0894], ["In", 0.2526, 0.7435, 0.0934], ["In", 0.4991, 0.0009, 0.0927], ["In", 0.7566, 0.2408, 0.0923], ["In", 0.5077, 0.4919, 0.0945], ["In", 0.7581, 0.7431, 0.0938], ["Sb", 0.1563, 0.3735, 0.0374], ["Sb", 0.3831, 0.1152, 0.0409], ["Sb", 0.1085, 0.861, 0.0494], ["Sb", 0.3858, 0.6186, 0.0494], ["Sb", 0.6224, 0.357, 0.0466], ["Sb", 0.8751, 0.1199, 0.0395], ["Sb", 0.6377, 0.8812, 0.0491], ["Sb", 0.8977, 0.6369, 0.0471], ["In", 0.002, 0.2606, 0.997], ["In", 0.2337, 0.9769, 0.0021], ["In", 0.9656, 0.7975, 0.9896], ["In", 0.3371, 0.4775, 0.9883], ["In", 0.5366, 0.2219, 0.987], ["In", 0.7268, 0.0085, 0.9924], ["In", 0.5215, 0.7432, 0.0076], ["In", 0.7902, 0.47, 0.0199], ["Al", 0.225, 0.6269, 0.8083], ["Al", 0.8104, 0.3205, 0.6055], ["O", 0.8871, 0.4646, 0.7201], ["O", 0.312, 0.2074, 0.7685], ["O", 0.5263, 0.1979, 0.8136], ["Mg", 0.7045, 0.0319, 0.9058], ["O", 0.5924, 0.5961, 0.5754], ["O", 0.1197, 0.7094, 0.8148], ["Al", 0.9135, 0.802, 0.6814], ["O", 0.9655, 0.5258, 0.5759], ["Mg", 0.7387, 0.6505, 0.9382], ["Mg", 0.669, 0.6795, 0.776], ["O", 0.4116, 0.7768, 0.964], ["O", 0.3851, 0.5629, 0.59], ["O", 0.706, 0.8034, 0.8046], ["O", 0.2588, 0.8965, 0.6502], ["Al", 0.0623, 0.0866, 0.7296], ["O", 0.3263, 0.4134, 0.9281], ["O", 0.4248, 0.4574, 0.729], ["O", 0.0994, 0.1437, 0.575], ["O", 0.1318, 0.3987, 0.6299], ["Al", 0.0548, 0.0599, 0.9443], ["O", 0.3027, 0.3457, 0.5827], ["O", 0.0728, 0.7317, 0.9544], ["O", 0.3814, 0.3004, 0.8613], ["O", 0.4105, 0.0855, 0.6872], ["O", 0.0231, 0.4546, 0.8312], ["O", 0.6419, 0.4583, 0.7406], ["O", 0.6283, 0.0065, 0.8188], ["O", 0.1812, 0.5649, 0.5665], ["O", 0.8439, 0.2, 0.5838], ["Mg", 0.3793, 0.3329, 0.5329], ["Mg", 0.3393, 0.8297, 0.7919], ["Mg", 0.0989, 0.0027, 0.8058], ["Mg", 0.8268, 0.3871, 0.6766], ["O", 0.156, 0.0961, 0.9756], ["O", 0.9661, 0.791, 0.7688], ["Mg", 0.2692, 0.05, 0.77], ["O", 0.4798, 0.0696, 0.6154], ["Al", 0.0244, 0.9324, 0.6319], ["O", 0.1649, 0.7348, 0.717], ["Mg", 0.6361, 0.8318, 0.9257], ["O", 0.2787, 0.6121, 0.7612], ["Mg", 0.5776, 0.8572, 0.6336], ["O", 0.2648, 0.1694, 0.6221], ["Mg", 0.2416, 0.3226, 0.8867], ["Al", 0.1848, 0.4089, 0.6774], ["O", 0.429, 0.2024, 0.5587], ["Al", 0.0325, 0.4929, 0.8783], ["Mg", 0.148, 0.4101, 0.521], ["Al", 0.2938, 0.6402, 0.5632], ["Al", 0.2431, 0.5203, 0.918], ["O", 0.9098, 0.6734, 0.829], ["O", 0.5854, 0.6621, 0.7306], ["O", 0.2802, 0.736, 0.5974], ["O", 0.4085, 0.0524, 0.8689], ["O", 0.219, 0.0636, 0.8318], ["O", 0.8653, 0.7344, 0.946], ["O", 0.9574, 0.1496, 0.7111], ["Al", 0.6449, 0.6712, 0.5386], ["Mg", 0.8729, 0.8735, 0.9126], ["Al", 0.8656, 0.0739, 0.8514], ["O", 0.3466, 0.6668, 0.5197], ["Al", 0.6223, 0.5533, 0.7064], ["O", 0.0693, 0.3532, 0.5616], ["Al", 0.5286, 0.3918, 0.7506], ["Mg", 0.327, 0.166, 0.8453], ["O", 0.6168, 0.176, 0.6712], ["Al", 0.75, 0.158, 0.5504], ["Al", 0.8168, 0.8889, 0.61], ["O", 0.9836, 0.9421, 0.9539], ["Al", 0.0248, 0.7163, 0.8512], ["O", 0.3199, 0.7068, 0.8267], ["O", 0.6431, 0.5433, 0.8998], ["Mg", 0.0935, 0.0977, 0.5235], ["O", 0.9968, 0.1887, 0.939], ["Al", 0.2202, 0.8509, 0.6061], ["Mg", 0.3522, 0.4849, 0.7781], ["O", 0.7565, 0.3928, 0.5679], ["O", 0.3001, 0.6436, 0.9067], ["O", 0.0727, 0.5302, 0.5035], ["O", 0.8491, 0.7905, 0.6393], ["Al", 0.6653, 0.2139, 0.714], ["Mg", 0.6618, 0.2736, 0.9061], ["O", 0.754, 0.5089, 0.9618], ["Mg", 0.8628, 0.9443, 0.5144], ["Mg", 0.4558, 0.1729, 0.7638], ["O", 0.5549, 0.2645, 0.7376], ["Al", 0.4881, 0.8708, 0.5503], ["O", 0.5407, 0.5018, 0.6671], ["O", 0.7376, 0.5706, 0.6793], ["Mg", 0.6367, 0.6037, 0.6322], ["Al", 0.3508, 0.8754, 0.94], ["O", 0.2572, 0.3235, 0.504], ["O", 0.0252, 0.5959, 0.7584], ["O", 0.0782, 0.1592, 0.4738], ["O", 0.7211, 0.3469, 0.6408], ["Mg", 0.4483, 0.3304, 0.914], ["O", 0.4674, 0.4572, 0.5217], ["Mg", 0.0255, 0.2259, 0.809], ["Mg", 0.4667, 0.6544, 0.9367], ["O", 0.0905, 0.0477, 0.6373], ["O", 0.5545, 0.9366, 0.9019], ["O", 0.8046, 0.3157, 0.9193], ["O", 0.7062, 0.7376, 0.8896], ["Mg", 0.6056, 0.478, 0.9487], ["O", 0.7418, 0.1186, 0.7348], ["Al", 0.492, 0.3177, 0.8342], ["O", 0.0063, 0.9749, 0.5136], ["Mg", 0.2667, 0.0141, 0.8866], ["O", 0.2239, 0.8578, 0.9547], ["O", 0.2391, 0.0689, 0.5105], ["O", 0.1501, 0.2795, 0.8401], ["O", 0.1308, 0.3676, 0.7705], ["Mg", 0.2167, 0.7049, 0.9574], ["O", 0.5475, 0.3881, 0.5845], ["Mg", 0.3913, 0.956, 0.6344], ["O", 0.2608, 0.9724, 0.5811], ["O", 0.9953, 0.8199, 0.8808], ["O", 0.6163, 0.1408, 0.8856], ["O", 0.0308, 0.868, 0.6751], ["O", 0.2101, 0.9068, 0.7801], ["O", 0.1181, 0.0111, 0.9034], ["O", 0.925, 0.2626, 0.8582], ["O", 0.5841, 0.354, 0.8671], ["O", 0.4768, 0.8943, 0.6741], ["O", 0.2159, 0.5594, 0.9651], ["Al", 0.3621, 0.7224, 0.8723], ["Mg", 0.1137, 0.7992, 0.7696], ["O", 0.7789, 0.642, 0.5415], ["Al", 0.9266, 0.667, 0.7797], ["Mg", 0.0613, 0.8494, 0.5409], ["O", 0.2413, 0.1754, 0.8981], ["Al", 0.8501, 0.4258, 0.9425], ["O", 0.7477, 0.9256, 0.942], ["O", 0.4539, 0.8526, 0.5971], ["Mg", 0.6711, 0.4655, 0.8482], ["O", 0.6013, 0.8012, 0.5404], ["Al", 0.2995, 0.698, 0.7237], ["O", 0.0614, 0.6227, 0.8832], ["O", 0.1865, 0.0511, 0.7118], ["O", 0.9944, 0.0838, 0.8349], ["Al", 0.855, 0.194, 0.7372], ["Mg", 0.0265, 0.4515, 0.7454], ["Al", 0.1962, 0.2601, 0.7527], ["O", 0.7753, 0.2966, 0.7178], ["O", 0.4251, 0.2035, 0.9443], ["Al", 0.6434, 0.3232, 0.5586], ["Al", 0.4664, 0.9762, 0.714], ["O", 0.5542, 0.7159, 0.6477], ["O", 0.1119, 0.5054, 0.7001], ["O", 0.1993, 0.8463, 0.5216], ["O", 0.3523, 0.8545, 0.8892], ["O", 0.8437, 0.8797, 0.7134], ["Mg", 0.5742, 0.3533, 0.6412], ["Al", 0.0728, 0.631, 0.7131], ["O", 0.634, 0.1896, 0.5761], ["O", 0.9959, 0.7134, 0.5386], ["Mg", 0.7301, 0.9722, 0.732], ["Al", 0.0546, 0.5928, 0.5476], ["Al", 0.6112, 0.65, 0.8725], ["Al", 0.8642, 0.7428, 0.5351], ["O", 0.6206, 0.6356, 0.4907], ["Al", 0.6285, 0.1321, 0.8357], ["O", 0.7641, 0.1609, 0.8301], ["Mg", 0.4124, 0.7111, 0.6267], ["O", 0.7015, 0.2565, 0.5177], ["O", 0.5429, 0.0013, 0.5414], ["O", 0.4184, 0.0225, 0.7591], ["Al", 0.4603, 0.9293, 0.8659], ["O", 0.1118, 0.1604, 0.7679], ["Mg", 0.5313, 0.9438, 0.7853], ["O", 0.6886, 0.9231, 0.6085], ["Al", 0.4948, 0.5052, 0.568], ["O", 0.3739, 0.6484, 0.6844], ["Al", 0.1843, 0.0716, 0.6038], ["O", 0.3783, 0.799, 0.7379], ["Mg", 0.2884, 0.1461, 0.9487], ["Al", 0.2745, 0.9549, 0.53], ["Mg", 0.9636, 0.1213, 0.6052], ["Mg", 0.7775, 0.4091, 0.7583], ["O", 0.7621, 0.0399, 0.5303], ["Mg", 0.6849, 0.927, 0.5535], ["O", 0.8989, 0.382, 0.9868], ["O", 0.2031, 0.2883, 0.702], ["O", 0.5867, 0.9407, 0.7338], ["Al", 0.4977, 0.1467, 0.6563], ["O", 0.4552, 0.8712, 0.8222], ["Mg", 0.4985, 0.7567, 0.7023], ["O", 0.3938, 0.8976, 0.5135], ["O", 0.3036, 0.4584, 0.6616], ["O", 0.6222, 0.0997, 0.9636], ["Al", 0.4077, 0.5147, 0.6843], ["O", 0.8028, 0.9519, 0.8599], ["O", 0.8339, 0.8543, 0.5609], ["O", 0.6083, 0.7102, 0.9588], ["Mg", 0.1198, 0.1368, 0.8677], ["O", 0.8618, 0.4274, 0.492], ["O", 0.242, 0.495, 0.8189], ["O", 0.3547, 0.0075, 0.9437], ["Mg", 0.9784, 0.6453, 0.928], ["Mg", 0.7758, 0.7181, 0.8414], ["O", 0.9485, 0.6715, 0.6941], ["O", 0.6609, 0.6104, 0.8281], ["Al", 0.0181, 0.4191, 0.6006], ["Al", 0.1413, 0.4039, 0.8197], ["Mg", 0.1709, 0.9031, 0.6947], ["Al", 0.7371, 0.9268, 0.8168], ["O", 0.759, 0.388, 0.8135], ["O", 0.4761, 0.533, 0.9672], ["O", 0.4493, 0.2659, 0.6413], ["Mg", 0.8394, 0.4963, 0.543], ["Mg", 0.1659, 0.2779, 0.5908], ["O", 0.8099, 0.6339, 0.7562], ["Mg", 0.2627, 0.4728, 0.6079], ["Al", 0.9128, 0.9059, 0.7554], ["Al", 0.8969, 0.2244, 0.9057], ["O", 0.0252, 0.9767, 0.7551], ["O", 0.4755, 0.4043, 0.7966], ["O", 0.8186, 0.9685, 0.7809], ["O", 0.4896, 0.6925, 0.8829], ["O", 0.5796, 0.3342, 0.946], ["O", 0.8415, 0.1055, 0.9], ["O", 0.8979, 0.2583, 0.7794], ["O", 0.8335, 0.8067, 0.4917], ["Al", 0.845, 0.5911, 0.7101], ["Mg", 0.0907, 0.8645, 0.9216], ["O", 0.9358, 0.496, 0.9149], ["Al", 0.5232, 0.1122, 0.5712], ["O", 0.0896, 0.8634, 0.5958], ["O", 0.1525, 0.4446, 0.8938], ["Al", 0.3706, 0.2429, 0.6026], ["Al", 0.8294, 0.2796, 0.8228], ["Mg", 0.4921, 0.0799, 0.9184], ["O", 0.9201, 0.3657, 0.6286], ["Mg", 0.2665, 0.1529, 0.6824], ["O", 0.9099, 0.9851, 0.6149]]}, "definitions": "The barrier for holes is the channel's valence edge less the insulator's, and that for electrons is the insulator's conduction edge less the channel's. By our own rule, the glass's valence edge passes over one filled level for every 20 anions, which in oxides usually puts it 0.2 to 0.7 eV under the highest, and with nitrogen can put it further. Its conduction edge passes over up to as many empty levels that are spread over fewer than ten atoms.", "notes_on_the_results": {"caveats": ["The channel has next to no gap in this calculation, and any that the real one has would lower the barrier for electrons."]}, "run_times": ["r²SCAN and HSE06 on the channel's crystal in our DFT code (8 atoms): 59 s on 16 vCPUs (AMD EPYC).", "melt, quench and vibrations of the glass with PET-MAD, 6 runs (126 atoms): 1,269 to 2,663 s each on 4 vCPUs (AMD EPYC, Intel Xeon).", "r²SCAN relaxation of the glass in our DFT code, 6 runs (126 atoms): 90 to 244 s each on 16 vCPUs (AMD EPYC, Intel Xeon).", "levels of the glass in our DFT code, once with HSE06 and twice with dielectric-dependent PBE0, 6 runs (126 atoms): 185 to 324 s each on 16 vCPUs (AMD EPYC).", "melt and quench of the insulator on the channel with PET-MAD, 10 runs (325 atoms): 1,461 to 1,950 s each on 16 vCPUs (AMD EPYC, Intel Xeon).", "r²SCAN relaxation of the stack in our DFT code, 10 runs (325 atoms): 533 to 890 s each on 16 vCPUs (AMD EPYC, Intel Xeon)."]}